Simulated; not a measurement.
{"formula": "Na6PbBr8", "space_group": "Fm-3m", "property": "refractive index and optical absorption", "method": {"name": "r²SCAN+rVV10 by independent particles, moved to HSE06's gap, without excitons, local fields, phonons or spin–orbit coupling", "program": "dft", "known_error": "In our tests on 54 crystals with direct gaps over 1.2 eV, it missed the refractive index measured below the gap by 3% on average, while Abbe numbers were about a quarter too high, and absorption near the edge was often only half the measured."}, "notes": ["The onsets share the error of HSE06's gap. In our tests on ten halides of Tl or Pb, HSE06 without spin–orbit coupling missed the measured gap by 0.3 eV on average, either way.", "In our tests on five halides of Tl or Pb, HSE06's gap with the coupling was 0.4 to 1.0 eV narrower than the measured one.", "The remaining notes are on the crystal's structure and ground state.", "Without spin–orbit coupling, the gap in r²SCAN+rVV10 of a halide of Tl or Pb is typically about 10% too narrow.", "With spin–orbit coupling a gap in r²SCAN+rVV10 is usually too narrow, so it needn't be nearer the real one than the gap without."], "caution": "Some of these results are doubtful; see the notes after them.", "values": {"refractive_index_at_long_wavelengths": 1.82, "electronic_permittivity": 3.32, "refractive_index_at_589_nm": 1.87, "abbe_number": 24, "onset_of_direct_absorption_at_1_per_μm_eV": 4.73, "onset_above_band_gap_eV": 0.2, "onset_of_direct_absorption_at_10_per_μm_eV": 4.83, "direct_absorption_at_589_nm_per_μm": 0, "efficiency_of_an_ideal_solar_cell_0.5_μm_thick_by_direct_absorption_percent": 0.0}, "structure": {"cell": {"a": 11.863}, "sites": [["Na", "24d", 0, 0.25, 0.25], ["Pb", "4a", 0, 0, 0], ["Br", "8c", 0.25, 0.25, 0.25], ["Br", "24e", 0.2538, 0, 0]], "relaxed_in": "r²SCAN+rVV10", "starting_structure": "a calculated one from the Alexandria database"}, "ground_state": {"method": "r²SCAN+rVV10", "program": "dft", "energy_above_hull_meV_per_atom": 13, "magnetic_order": "none"}, "notes_on_the_results": {"notes": ["Every transition is moved up by 0.47 eV, which makes the least direct gap 4.73 eV, as in HSE06. The band gap in HSE06 is 4.53 eV, and without phonons nothing is absorbed between the two.", "The transition across r²SCAN+rVV10's least direct gap, at L, is allowed: its Kane energy 2|p|²/m is 1.65 eV, as a mean over polarisations.", "Up to 12 eV, the mean ε₂, smoothed by 0.1 eV, has peaks of 3.5 at 5.5 eV, 4.4 at 6.2 eV, 5.7 at 9.0 eV and 4.4 at 10.7 eV.", "Spin–orbit coupling, which is left out, narrows the least direct gap by 0.57 eV, and may move the onsets by as much."]}, "run_times": {"this_property": ["HSE06 single point with band energies (15 atoms, 16 k-points, bands at 2 k-points): 14 s on 16 vCPUs (AMD EPYC).", "r²SCAN+rVV10 single point with independent-particle optics (15 atoms, 4×4×4 k-mesh, 137 bands, k·p interpolation between the k-points): 24 s on 4 vCPUs (AMD EPYC).", "r²SCAN+rVV10 single point with independent-particle optics (15 atoms, 4×4×4 k-mesh, 1 k-point for the optics, 37 empty bands): 15 s on 4 vCPUs (AMD EPYC).", "Together these used 6.3 vCPU-minutes."]}}